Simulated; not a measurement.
{"formula": "Sc3AsTe2", "space_group": "C2/c", "property": "Bader charges", "method": {"name": "r²SCAN, with Bader's analysis of the density", "program": "our DFT code", "known_error": "In our tests on over 100 crystals, our DFT code's and VASP's mean charges of an element differed by 0.01 e in the median, and by about 0.3 e at most, in perchlorates, where our DFT code's match a calculation with all the electrons."}, "notes": ["A Bader charge is not an oxidation state: in a salt it's usually smaller, and in an alloy it also counts how the atoms share the space.", "Our own script averages the atoms' charges, and gives any maximum of the density on a bond between two like atoms of a non-metal or metalloid to those atoms.", "Electrons between the atoms, as in an electride, count as an atom's unless the density has a maximum there.", "The values leave out spin–orbit coupling."], "values": {"mean_charges_e": {"Sc": 1.57, "As": -1.93, "Te": -1.39}, "mean_basin_volumes_Å3": {"Sc": 12.1, "As": 32.2, "Te": 37.2}}, "structure": {"cell": {"a": 7.12, "b": 12.177, "c": 7.008, "beta": 109.81}, "sites": [["Sc", "4c", 0.25, 0.25, 0], ["Sc", "8f", 0.2081, 0.071, 0.4939], ["As", "4e", 0, 0.9091, 0.25], ["Te", "4e", 0, 0.259, 0.25], ["Te", "4e", 0, 0.5802, 0.25]], "relaxed_in": "r²SCAN", "starting_structure": "a calculated one from the Alexandria database"}, "ground_state": {"method": "r²SCAN", "program": "our DFT code", "energy_above_hull_meV_per_atom": 60, "magnetic_order": "none"}, "notes_on_the_results": {"notes": ["The remaining notes are on the crystal's structure and ground state.", "Another structure of this formula, one from Alexandria in space group C2/m, lies 19 meV per atom below the crystal."]}, "run_times": {"this_property": ["Our DFT code, r²SCAN single point with Bader charges (12 atoms, 288 k-points): 19 s on 16 vCPUs (AMD EPYC)."]}}